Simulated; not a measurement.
{"material": "amorphous B₅₁N₃₂H₁₇ at 2.584 g/cm³", "family": "covalent amorphous films", "design": {"base": "B", "second": "N", "second_percent": 32, "third": "H", "third_percent": 17, "fourth": null, "fourth_percent": 0, "packing": 87}, "nominal_atomic_percent": {"B": 51.0, "H": 17.0, "N": 32.0}, "method": "One cell of this glass, which learned potentials quenched from the melt and DFT then relaxed. One cell's values scatter about the glass's. Springs hindered gas molecules from forming while it was hot, and where there is Si they also hinder any O from bonding to C or H. The density is an input. So fast a quench leaves far more dangling bonds than a real film has, and the composition may really crystallise or unmix. VASP then calculated the cells in r²SCAN+rVV10 at one k-point, without spin. A cell counts as relaxed if no force is over 0.15 eV/Å. A learned potential proposes how the ions follow a strain or a field, and directions in which it slides are pinned. That can leave one cell's modulus a fifth too high. The moduli are Voigt's averages, an upper bound. Neighbours are counted within 0.4 Å of the sum of their covalent radii but not across four-membered rings, and their means are over the atoms other than hydrogen. The mean bond length averages each kind of bond's median, and leaves out bonds to hydrogen. The formation energy is from the elements' crystals and molecules, whose runs had their own cutoff and k-meshes, with no correction. The electrons' responses are plain r²SCAN's. The spectrum is of independent electrons on a finer mesh, with the empty bands raised by HSE06's shift. The index is at 633 nm, from ε∞ in a finite field, with that spectrum's dispersion. A defect's absorption can pull a cell's index below √ε∞.", "check_against_measurements": {"summary": "Against measurements on deposited films, at their measured densities, this method's mean error, and its root-mean-square error in a change, were: Young's modulus 15% high and 31% (9 cases, and 4 with no value); index 31% high and 76% (10 cases, and 7 with no value); dielectric constant κ 4% low and 23% (13 cases, and 1 with no value). Over amorphous materials of all sorts, they were 1% high and 2% for 50 bond lengths, and 1% high and 13% for 53 coordination numbers. The index did no better than predicting no change. No formation energy or thermal conductivity was compared.", "properties": {"Young's modulus": {"bar": "missed, with an error in a change of 31%, against a bar of 22% and 143% for predicting no change", "least_change_taken_as_resolved": "37%"}, "dielectric constant κ": {"bar": "missed, with an error in a change of 23%, against a bar of 15% and 40% for predicting no change", "least_change_taken_as_resolved": "27%"}, "mean bond length": {"bar": "missed, with an error in a change of 2.7% among films, against a bar of 2% and 22% for predicting no change", "least_change_taken_as_resolved": "4%"}, "mean coordination number": {"bar": "missed, with an error in a change of 13% (15% among films), against a bar of 10% and 69% for predicting no change", "least_change_taken_as_resolved": "17%"}}, "failed": {"refractive index": "an error in a change of 76%, against a bar of 3.5% and 18% for predicting no change"}}, "atoms_in_the_cell": {"B": 59, "H": 19, "N": 36}, "density_g_per_cm3": 2.584, "youngs_modulus_gpa": 375.703, "mean_coordination": 4.074, "mean_bond_length_angstrom": 1.6, "formation_energy_ev_per_atom": -0.506, "pressure_gpa": 7.993, "bulk_modulus_gpa": 226.412, "shear_modulus_gpa": 153.544, "failures": [], "structure_from_the_learned_potential": {"cubic_cell_side_angstrom": 9.07, "positions_angstrom": {"B": [[2.87, 3.072, 8.971], [8.081, 2.338, 3.853], [1.598, 2.955, 4.305], [0.372, 3.203, 3.201], [3.826, 8.141, 3.887], [4.924, 4.355, 0.331], [0.327, 0.139, 8.329], [8.389, 1.87, 2.168], [7.478, 5.031, 2.5], [5.112, 1.729, 8.72], [3.077, 3.828, 3.951], [8.817, 4.065, 9.066], [5.466, 9.051, 2.14], [7.098, 8.179, 0.142], [4.457, 3.579, 7.111], [8.372, 0.129, 2.167], [7.223, 4.469, 0.852], [3.733, 0.296, 6.205], [5.44, 4.874, 5.483], [0.111, 4.805, 2.778], [8.773, 3.89, 6.4], [7.37, 6.198, 5.6], [2.742, 0.854, 7.953], [3.337, 3.461, 2.14], [8.753, 5.239, 1.187], [7.311, 1.57, 7.425], [4.864, 3.753, 4.468], [2.113, 8.783, 6.406], [5.756, 0.446, 4.705], [3.402, 5.712, 7.671], [8.575, 7.064, 3.217], [6.009, 7.376, 7.281], [6.715, 1.966, 2.798], [4.364, 4.579, 3.046], [7.272, 2.658, 0.782], [6.804, 1.293, 5.786], [0.301, 1.552, 6.004], [4.999, 7.26, 6.025], [2.287, 1.102, 4.62], [4.594, 8.71, 8.848], [6.36, 5.251, 7.735], [6.241, 3.488, 2.028], [8.024, 7.464, 7.115], [0.483, 0.935, 1.071], [8.907, 8.967, 4.755], [5.728, 2.442, 5.057], [2.186, 7.644, 8.849], [0.503, 5.719, 5.007], [4.102, 2.74, 5.693], [2.61, 6.717, 5.643], [0.636, 1.834, 8.639], [2.259, 5.498, 0.801], [2.081, 6.468, 3.227], [9.032, 2.616, 0.827], [8.065, 4.129, 3.969], [1.142, 5.522, 7.449], [0.85, 3.953, 1.429], [6.575, 3.32, 3.777], [3.691, 7.33, 1.587]], "H": [[1.377, 7.774, 0.661], [4.482, 5.73, 3.136], [3.852, 0.932, 1.169], [3.209, 2.281, 2.154], [3.547, 0.996, 3.04], [7.802, 3.228, 6.565], [5.777, 6.355, 4.112], [8.95, 7.315, 8.979], [6.961, 0.648, 0.942], [1.619, 1.806, 3.849], [4.173, 5.496, 8.674], [2.77, 4.872, 4.41], [3.235, 4.531, 7.179], [1.712, 3.067, 6.427], [8.96, 6.38, 0.973], [6.536, 7.021, 2.633], [7.196, 8.41, 5.548], [2.254, 0.018, 2.792], [1.578, 0.864, 1.514]], "N": [[2.358, 4.017, 0.995], [4.611, 7.884, 2.555], [8.338, 4.975, 5.253], [4.816, 0.767, 0.892], [6.167, 5.027, 0.032], [7.07, 8.804, 1.434], [2.79, 7.11, 4.262], [6.621, 1.933, 8.64], [0.67, 6.026, 3.551], [2.602, 6.361, 1.909], [4.333, 3.156, 8.6], [5.933, 6.207, 5.1], [4.801, 3.932, 1.754], [3.711, 6.596, 6.523], [8.087, 7.833, 5.678], [7.205, 6.297, 7.126], [8.82, 8.466, 3.34], [0.933, 2.953, 5.78], [0.197, 4.502, 7.7], [7.356, 6.464, 2.857], [1.185, 0.341, 5.431], [3.317, 1.541, 5.552], [2.101, 2.047, 8.404], [5.581, 4.508, 6.833], [5.917, 8.007, 8.521], [1.735, 8.746, 7.831], [8.421, 8.02, 8.423], [8.217, 1.333, 4.999], [2.076, 6.068, 8.477], [8.855, 1.33, 7.462], [2.939, 0.313, 3.488], [4.204, 0.651, 7.752], [4.675, 8.524, 5.147], [1.352, 6.054, 6.063], [3.57, 7.805, 0.275], [5.864, 0.83, 3.285]]}}, "structure_relaxed_by_dft": {"cubic_cell_side_angstrom": 9.07, "positions_angstrom": {"B": [[2.844, 3.073, 8.96], [8.072, 2.336, 3.865], [1.592, 2.98, 4.322], [0.344, 3.194, 3.218], [3.83, 8.152, 3.87], [5.001, 4.154, 0.37], [0.329, 0.135, 8.287], [8.415, 1.882, 2.228], [7.474, 5.06, 2.53], [5.114, 1.716, 8.701], [3.083, 3.794, 3.99], [8.817, 4.052, 0.013], [5.491, 9.061, 2.135], [7.104, 8.193, 0.143], [4.419, 3.592, 7.105], [8.437, 0.156, 2.121], [7.211, 4.453, 0.893], [3.751, 0.277, 6.194], [5.382, 4.912, 5.479], [0.106, 4.804, 2.788], [8.771, 3.905, 6.402], [7.337, 6.222, 5.61], [2.761, 0.903, 7.848], [3.312, 3.417, 2.143], [8.737, 5.226, 1.204], [7.307, 1.547, 7.412], [4.846, 3.759, 4.478], [2.116, 8.798, 6.397], [5.747, 0.454, 4.707], [3.437, 5.752, 7.663], [8.579, 7.097, 3.234], [5.938, 7.364, 7.301], [6.713, 1.964, 2.867], [4.431, 4.517, 3.052], [7.306, 2.662, 0.752], [6.791, 1.335, 5.778], [0.286, 1.557, 6.0], [4.995, 7.247, 5.969], [2.266, 1.103, 4.635], [4.581, 8.733, 8.861], [6.353, 5.182, 7.753], [6.252, 3.409, 2.034], [8.096, 7.375, 7.16], [0.5, 0.796, 1.03], [8.889, 8.98, 4.735], [5.746, 2.506, 5.192], [2.183, 7.658, 8.829], [0.499, 5.713, 5.003], [4.079, 2.752, 5.671], [2.632, 6.632, 5.575], [0.64, 1.783, 8.655], [2.293, 5.515, 0.773], [2.072, 6.474, 3.209], [9.046, 2.573, 0.826], [8.055, 4.142, 3.987], [1.156, 5.512, 7.445], [0.831, 3.93, 1.438], [6.55, 3.333, 3.823], [3.687, 7.352, 1.582]], "H": [[1.361, 7.769, 0.636], [4.55, 5.681, 3.024], [3.861, 0.979, 1.185], [3.083, 2.25, 2.111], [3.571, 1.049, 3.095], [7.785, 3.265, 6.581], [5.783, 6.365, 4.086], [9.001, 7.368, 9.045], [6.949, 0.684, 0.924], [1.552, 1.819, 3.862], [4.235, 5.686, 8.547], [2.803, 4.897, 4.338], [3.229, 4.539, 7.23], [1.681, 3.061, 6.457], [8.988, 6.359, 1.011], [6.537, 7.051, 2.654], [7.192, 8.452, 5.733], [2.278, 0.088, 2.774], [1.617, 0.797, 1.45]], "N": [[2.353, 4.023, 0.986], [4.623, 7.886, 2.546], [8.323, 5.007, 5.265], [4.818, 0.787, 0.892], [6.135, 4.964, 0.046], [7.061, 8.837, 1.419], [2.786, 7.124, 4.235], [6.622, 1.931, 8.621], [0.67, 6.023, 3.552], [2.604, 6.36, 1.896], [4.312, 3.147, 8.586], [5.917, 6.231, 5.08], [4.795, 3.807, 1.751], [3.718, 6.549, 6.449], [8.072, 7.808, 5.746], [7.155, 6.292, 7.145], [8.837, 8.466, 3.357], [0.909, 2.965, 5.796], [0.196, 4.508, 7.711], [7.359, 6.496, 2.876], [1.171, 0.337, 5.433], [3.248, 1.544, 5.636], [2.093, 2.065, 8.365], [5.543, 4.519, 6.833], [5.915, 8.022, 8.505], [1.721, 8.736, 7.801], [8.432, 8.001, 8.442], [8.212, 1.328, 4.998], [2.071, 6.089, 8.458], [8.839, 1.308, 7.441], [2.95, 0.35, 3.501], [4.226, 0.657, 7.736], [4.686, 8.536, 5.137], [1.362, 6.035, 6.054], [3.549, 7.839, 0.273], [5.865, 0.823, 3.309]]}}, "run_times": ["melt and quenches on learned NEPs in LAMMPS, and an anneal on PET-MAD-S 1.6, 6 runs (112 to 116 atoms): 7,068 to 8,630 s each on 4 vCPUs (AMD EPYC).", "r²SCAN+rVV10 relaxation in VASP, 4 runs (112 to 116 atoms): 398 to 793 s each on 16 vCPUs (AMD EPYC, Intel Xeon).", "r²SCAN response to a field in VASP, 3 runs (112 to 116 atoms): 389 to 499 s each on 16 vCPUs (AMD EPYC, Intel Xeon).", "r²SCAN+rVV10 force constants in VASP, 2 runs (112 atoms): 383 to 508 s each on 16 vCPUs (Intel Xeon).", "r²SCAN+rVV10 elastic constants in VASP, 4 runs (112 to 116 atoms): 522 to 893 s each on 16 vCPUs (AMD EPYC, Intel Xeon).", "HSE06 levels in VASP, 3 runs (112 to 116 atoms): 50 to 66 s each on 16 vCPUs (AMD EPYC, Intel Xeon).", "r²SCAN optical spectrum in VASP, 3 runs (112 to 116 atoms): 236 to 352 s each on 16 vCPUs (AMD EPYC, Intel Xeon).", "r²SCAN+rVV10 force constants in VASP, with no result: 365 s on 16 vCPUs (AMD EPYC)."]}